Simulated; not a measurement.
{"formula": "CoRuF6", "space_group": "R-3", "property": "orbital make-up of the electronic states", "method": {"name": "r²SCAN+U (U = 2.3 eV on Co), with Löwdin's projections of the states", "program": "our DFT code", "known_error": "In our tests on eleven compounds of Cr to Ni, VASP's U, which acts on other orbitals than our DFT code's, gave the d states 1 to 9 points more of the valence edge, in one made the lowest empty state another band's, and moved the d states' centre up by up to 0.4 eV and the anion's p down by up to 0.6 in the five where those were compared, while another choice of orbitals often changes a share by 10 to 60% of itself."}, "notes": ["Our DFT code projects the states on free atoms' orbitals, made orthogonal by Löwdin's method, and our own script averages over energy, so counts and shares are approximate.", "A shell's centre is the mean energy of the middle 80% of its filled states, over all its element's atoms, and its marks are the means around their 10% and 90% points. Its count includes its share of the bonds, so a formally empty shell has one too.", "What a shell has below the lowest energy that is counted, as in the 2s bands of N, O and F, is left out, so its count can be short.", "Energies are from the valence-band top, and states are counted down to −12 eV. A shell may have gaps between its marks, so its centre is a mean and needn't be a level. Weight in a distant band can pull a mark far out, and the centre too.", "The U lowers the filled states of the shell that it acts on and raises the empty ones, so these figures depend on its size.", "The shares of the highest filled and the lowest empty state are means over any states that are degenerate with them. Those within 0.3 eV can differ, since a flatter band nearby can outweigh that state.", "The rest of the states lies in shells that aren't named, such as most elements' outer s, or in no orbital, as between the atoms. Most metals' empty p shells aren't projected on, so their neighbours' counts and shares take in part of that weight.", "The remaining notes are on the crystal's structure and ground state.", "r²SCAN+U can choose the wrong magnetic order, or give one to a crystal that really has none."], "caution": "The crystal's structure or ground state is in some doubt; see the notes after the results.", "structure": {"cell": {"a": 5.019, "c": 13.707}, "sites": [["Co", "3a", 0, 0, 0], ["Ru", "3b", 0, 0, 0.5], ["F", "18f", 0.0125, 0.3645, 0.2487]], "relaxed_in": "r²SCAN+U (U = 2.3 eV on Co)", "starting_structure": "a calculated one, made by putting other elements into a structure from the Materials Project or the Crystallography Open Database and relaxing it with the learned potential PET-OMat"}, "values": {"filled_shells": {"Co 3d": {"electrons_per_atom": 7.1, "centre_eV": -3.12, "lower_mark_eV": -6.4, "upper_mark_eV": -1.1}, "Ru 4d": {"electrons_per_atom": 5.6, "centre_eV": -3.94, "lower_mark_eV": -7.6, "upper_mark_eV": -0.3}, "F 2p": {"electrons_per_atom": 5.6, "centre_eV": -5.03, "lower_mark_eV": -7.2, "upper_mark_eV": -3.1}}, "shares_within_0.3_eV_of_the_valence_band_top_percent": {"Ru 4d": 70, "F 2p": 26, "Co 3d": 3, "the rest": 2}, "shares_within_0.3_eV_of_the_conduction_band_bottom_percent": {"Ru 4d": 75, "F 2p": 22, "Co 3d": 1, "the rest": 2}, "shares_of_the_highest_filled_state_percent": {"Ru 4d": 70, "F 2p": 27, "Co 3d": 1, "the rest": 2}, "shares_of_the_lowest_empty_state_percent": {"Ru 4d": 76, "F 2p": 21, "the rest": 2}}, "ground_state": {"method": "r²SCAN+U", "program": "our DFT code", "energy_above_hull_meV_per_atom": 0, "magnetic_order": "antiferromagnetic"}, "notes_on_the_results": {"notes": ["The remaining notes are on the crystal's structure and ground state.", "In its magnetic order, a distortion strains the crystal by up to 0.5% and shifts atoms by up to 0.03 Å, which is averaged out in the structure that is given.", "The electrons with a U may settle in several states, and this is the lowest that a search found in this cell.", "The crystal has moments on Ru, which has no U, and in our tests on such compounds the gap in r²SCAN+U was typically a third of HSE06's.", "The ground state leaves out spin–orbit coupling, which is strong on Ru, and can change or remove the moments, and with them the order and any gap."]}, "run_times": {"this_property": ["Our DFT code, r²SCAN+U single point with density of states (16 atoms, 144 k-points, 880-point k-mesh for the density of states, spin-polarised): 55 s on 16 vCPUs (AMD EPYC)."]}}